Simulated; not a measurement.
{"formula": "LiAmSe2", "space_group": "R-3m", "property": "plasma frequency and Fermi velocity", "method": {"name": "r²SCAN", "program": "The DFT code and BoltzTraP2 26.3.1", "known_error": "In our tests on 28 metals, its plasma frequencies missed the measured ones by 13% in the median and were mostly too high, most of all in the magnets Fe and FeSn, at 1.7 and 2.6 times the measured."}, "notes": ["BoltzTraP2 interpolated the bands from 213 irreducible k-points. The sums over the Fermi surface are at 300 K, without spin–orbit coupling. The plasma frequency is Drude's, unscreened. All electrons are taken to have one mean free path λ, which isn't calculated. Correlations that make electrons heavier are left out.", "In reality an actinide's 5f bands are much changed by spin–orbit coupling and by correlation, which are left out, so these figures are only a rough guide wherever those bands reach the Fermi level.", "These are the figures of the magnetic order that is given, and can change much with that order.", "The remaining notes are on the crystal's structure and ground state.", "Nearly all the compounds of Am from which the hull is built are copies of like elements' compounds, so a missing competing phase is likelier than usual.", "A partly filled 5f shell has several states in r²SCAN, and a calculation can end in one that is up to 0.1 eV per atom above the lowest, with another gap and another ranking of the magnetic orders. In our tests against measurement, r²SCAN bound trivalent americium too weakly, by about 0.8 eV for each Am atom, and tetravalent by 0.4. So it can make americium divalent where it really isn't.", "The ground state's moments on americium are the spins alone, without the orbital moments that spin–orbit coupling brings. In trivalent americium, the usual kind, the orbital moment cancels the spin, so americium may really have no moment.", "r²SCAN puts the filled 5f levels of americium too high and the empty ones too low, which can close a gap, and then makes its magnetic order unreliable.", "r²SCAN can give a metal moments that are too large, or that the real one lacks, and can choose the wrong order."], "structure": {"cell": {"a": 4.18, "c": 19.181}, "sites": [["Li", "3a", 0, 0, 0], ["Am", "3b", 0, 0, 0.5], ["Se", "6c", 0, 0, 0.2515]], "relaxed_in": "r²SCAN", "starting_structure": "a guess, made by putting other elements into another crystal's structure, with its cell estimated from like compounds, by learned potentials and a fit to DFT's volumes"}, "values": {"plasma_frequency_eV": 2.13, "rms_fermi_velocity_1e5_m_per_s": 2.52, "resistivity_times_mean_free_path_1e-16_ohm_m2": 29.1, "lowest_plasma_frequency_eV": 1.47, "highest_plasma_frequency_eV": 2.39, "resistivity_times_mean_free_path_along_best_axis_1e-16_ohm_m2": 24.2, "resistivity_times_mean_free_path_along_worst_axis_1e-16_ohm_m2": 49.1, "spin_polarisation_of_current_percent": 100}, "ground_state": {"method": "r²SCAN", "program": "dft", "energy_above_hull_meV_per_atom": 14, "magnetic_order": "ferromagnetic"}, "notes_on_the_results": {"notes": ["The plasma frequency is 2.39 eV in the ab plane and 1.47 along c, with a root mean square of 2.13.", "The resistivity times λ is 24.2 × 10⁻¹⁶ Ω m² in the ab plane and 49.1 along c, with a harmonic mean of 29.1.", "The mean plasma frequency is 2.13 eV for the majority spin and 0.00 eV for the minority spin, which add in squares. In these sums the two spins have 0.66 and 0.00 states per eV and atom. With one relaxation time, the current's spin polarisation is 100%, in favour of the majority spin."]}, "run_times": {"this_property": ["r²SCAN single point with band energies, 3 runs (4 atoms, 2,704 k-points, spin-polarised): from 38 s (bands at 213 k-points) to 50 s (bands at 98 k-points) on 16 vCPUs (Intel Xeon), summing to 2.2 min.", "BoltzTraP2, band interpolation and Boltzmann transport, 2 runs (4 atoms, 3 bands): 5 s (98 irreducible k-points) and 5 s (213 irreducible k-points) on 4 vCPUs (AMD EPYC).", "Together these used 35 vCPU-minutes."]}}